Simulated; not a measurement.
{"property": "capture of carriers at a defect's level", "host": "4H-SiC", "formula": "SiC", "space_group": "P6_3mc", "defect": "an interstitial H next to an interstitial N", "symbol": "H_i–N_i", "level": "(+1/0)", "series": ["Capture at the levels of H_i–N_i in 4H-SiC", "Capture at the (+1/0) level of H_i in 4H-SiC, alone and with a neighbouring defect", "Capture at the (+1/0) level of N_i in 4H-SiC, alone and with a neighbouring defect"], "method": "Every value is calculated by DFT, and not measured, in our plane-wave PAW DFT code. Each is under its method's name: the screened hybrid HSE06; DD-r²SCAN, which is r²SCAN with a share of 1/ε∞ = 0.151 of unscreened exact exchange; the middle-range hybrid HISS; or plain r²SCAN, whose gap is too narrow. The cell has 160 sites, on r²SCAN's lattice, with a shifted 2×2×2 k-mesh and smooth cutoffs centred on 480 eV (HSE06 and HISS) and 510 eV (DD-r²SCAN and r²SCAN). Each charge's start came from a search of many sites, shapes and spins in r²SCAN and HSE06, on an earlier build. HSE06 relaxed those starts. To find two states that a downhill path joins, one charge's structure is then given the other charge and relaxed. Each method relaxed both states at those spins, and followed each along the line through the minima, with closed shells kept unpolarised. Lower electronic states were searched for at both minima's structures, and not at the other points. The points take a looser SCF tolerance than the default, which moved a test's energy by under 0.2 meV. Where the carrier leaves its orbital on the defect, the difference of the two curves is extended as a straight line. Levels have Kumagai and Oba's correction (Phys. Rev. B 89, 195205), and count from that method's own band edges. The ions beyond the cell are added, as a second vibration that a point charge displaces, to the relaxation energies, Huang–Rhys factors, light, barriers and cross-sections. Cross-sections follow Alkauskas, Yan and Van de Walle (Phys. Rev. B 90, 075202), on each method's anharmonic curves. All take HSE06's electron–phonon coupling with the bands within 26 meV of the edge, uncorrected for the cell's charge, and a point charge's Sommerfeld factor at HSE06's harmonic mean mass. That analysis is by our own code. There is no spin–orbit coupling, dispersion term, vibrational entropy or narrowing of the gap by vibrations.", "lab_check": {"result": "This kind missed most of the marks that were set before it was compared with measurements. Only its levels passed. The figures are HSE06's, mostly for Si, Ge and GaN, and no gate oxide or silicon nitride was checked.", "levels": "Passed in HSE06 and DD-r²SCAN, and missed in the other two. 55 of 57 were found, and missed by 0.13 eV on average (10% of the gap), and by up to 0.67. DD-r²SCAN's missed by 0.13, HISS's by 0.18 and r²SCAN's by 0.28. Differences within a host missed by 0.14 eV, which is 90% of their mean size, though those over 0.2 eV had the right sign in 93% of pairs. The only three in oxides (Ga₂O₃ and ZnO) were all about 0.4 eV too shallow (34 to 71% of their depth). HSE06's gaps of GaN and AlN are 8% too narrow, and the other hybrids' 5 to 16% too wide. Oxides' gaps may be further off.", "relaxation_energies": "Missed. 20 were too large by 0.17 eV on average (53% of the measured mean), as an offset and not a factor, and the other hybrids' were larger still. In GaN about 0.07 eV of that comes from how the measured ones are defined. Changes within a host were good to 28%, and those over 0.1 eV had the right sign in 96% of pairs. Ten phonon energies were 37% too low, largely as they leave out the ions beyond the cell.", "light": "Missed. All 16 energies were too low, by 0.45 eV on average (17%; DD-r²SCAN's missed by 12% and HISS's by 11%) and by up to 1.3 in ZnO, though changes over 0.2 eV within a host all had the right sign. Ten widths in GaN were within 11% on average, but their order was unreliable.", "cross_sections": "Missed badly. 30 of 44 got a value. The 16 that release under three times their relaxation energy were off by a median factor of 10, and by up to 10⁵. The other 14 were off by a median factor of about 6,000, and by up to 10¹⁰ or more, nearly all too low, as were all 7 at attractive centres.", "barriers": "Missed. The cross-sections' own had a value for only 11, which missed by 0.02 eV on average, or as much as their size. Of the 16 classical barriers on the curves, 8 were under 0.1 eV, and the rest were 0.12 to 2.3 eV. So a high barrier or a small cross-section here doesn't show that the real capture is slow."}, "known_error": "A random sample, of 69 levels of 25 defects, was repeated in HSE06 in a cell about twice as large, at one k-point. In gaps over 2 eV the levels moved by 0.3% of the gap on average, the relaxation energies by 1.5% of their mean and the barriers by 5% of theirs. In narrower gaps those were 1.3%, 7% and 27%, the last mostly in a few cases. Cross-sections typically moved under twofold, but at worst by over 10⁵ (in Ge). By the later, fuller set of those repeats, about one in nine distances between the minima, and one in seven Huang–Rhys factors, moved by 10% or more. Searching 26 crossings in all coordinates changed their barriers by about 20% of their mean, and lowered 5 by over 0.1 eV. In a small cell, VASP's HSE06 repeated 172 sums of the two relaxation energies to 0.3% of their mean in the wider gaps, and to 0.5% in the narrower. In one more it ended in another electronic state, and was 55% higher. A barrier that rests on an extended curve is rough. Searching 61 defects again, with three times the random moves, found a lower state at 7 of their 183 stable charges (4%).", "definitions": "Q is the mass-weighted distance along the straight line from the higher charge's minimum (x = 0) to the lower's (x = 1). A charge's relaxation energy is its energy at the other's structure above its own minimum. Its phonon energy is from the cell's curvature along Q about that minimum, and its Huang–Rhys factor counts the phonons in its relaxation. A barrier on the curves is the least classical energy at which the two states meet, with the carrier at its band's edge. Tunnelling or a crossing off the line can make a real activation energy far lower, and a repulsive centre's field adds to it. Marcus's is (released − λ)²/4λ, for the mean relaxation energy λ, where the two are within twofold. A capture is inverted if it releases more than the final charge's relaxation energy. Light's energies are vertical ones, between the level and that band's edge. They're given where they lie in the gap and both charges keep the carrier on the defect, and don't show that it glows. A width is at half height, for a Gaussian. It takes one vibration along the line for all those in the cell, and so is narrower than they would give wherever soft and stiff ones both take part. A cross-section is for direct capture by many phonons alone, into one final structure, and is the coefficient over √(3kT/m), with the density-of-states mass. It leaves out capture through excited or hydrogen-like states, other vibrations, Auger capture and light, so a real one can be far larger. The carrier is taken to be in its band, though many oxides trap holes by themselves. A host's atom between the sites, with an empty site beside it, has sometimes just swung aside by about 1 Å, with its bonds whole. A small v is a vacancy.", "band_gap_eV": {"HSE06": 3.14, "DD-r²SCAN": 3.5, "HISS": 3.68, "r²SCAN": 2.61}, "level_above_valence_band_eV": {"HSE06": 0.62, "DD-r²SCAN": 0.76, "HISS": 0.8, "r²SCAN": 0.32}, "distance_between_the_minima_u½Å": {"HSE06": 0.7, "DD-r²SCAN": 0.7, "HISS": 0.73, "r²SCAN": 0.66}, "longest_move_of_an_atom_Å": {"HSE06": 0.06, "DD-r²SCAN": 0.06, "HISS": 0.07, "r²SCAN": 0.05}, "part_of_each_relaxation_energy_from_ions_beyond_the_cell_eV": 0.09, "states": [{"charge": 1, "net_spin_μB": 1, "structure_in_HSE06": "One H lies between the sites, with 1 C at 1.09 Å. One N lies 0.70 Å from a 4-fold site of C, with 1 C at 1.34 Å and 2 Si at 1.75 to 1.77 Å. Those two atoms are 1.98 Å apart. Of the host's other atoms, these have drawn apart: C–Si from 1.88 to 2.72 Å.", "relaxation_energy_eV": {"HSE06": 0.48, "DD-r²SCAN": 0.49, "HISS": 0.55, "r²SCAN": 0.41}, "phonon_energy_meV": {"HSE06": 81, "DD-r²SCAN": 82, "HISS": 85, "r²SCAN": 79}, "Huang_Rhys_factor": {"HSE06": 5.6, "DD-r²SCAN": 5.6, "HISS": 6.2, "r²SCAN": 4.8}}, {"charge": 0, "net_spin_μB": 0, "structure_in_HSE06": "One H lies between the sites, with 1 C at 1.09 Å. One N lies 0.76 Å from a 4-fold site of C, with 1 C at 1.40 Å and 2 Si at 1.69 to 1.70 Å. Those two atoms are 2.01 Å apart. Of the host's other atoms, these have drawn apart: C–Si from 1.88 to 2.68 Å.", "relaxation_energy_eV": {"HSE06": 0.51, "DD-r²SCAN": 0.52, "HISS": 0.57, "r²SCAN": 0.45}, "phonon_energy_meV": {"HSE06": 86, "DD-r²SCAN": 87, "HISS": 90, "r²SCAN": 85}, "Huang_Rhys_factor": {"HSE06": 5.6, "DD-r²SCAN": 5.6, "HISS": 6.1, "r²SCAN": 5.0}}], "electron_capture": {"reaction": "H_i–N_i(+1) + e⁻ → H_i–N_i(0)", "centre": "attractive", "energy_released_eV": {"HSE06": 2.52, "DD-r²SCAN": 2.74, "HISS": 2.88, "r²SCAN": 2.29}, "barrier_on_the_curves_eV": {"DD-r²SCAN": "over 2.5", "HISS": "over 2.5"}, "Marcus's_barrier_eV": {"HSE06": 2.07, "DD-r²SCAN": 2.48, "HISS": 2.38, "r²SCAN": 1.99}, "emitted_light_eV": {"HSE06": 2.01, "DD-r²SCAN": 2.23, "HISS": 2.3, "r²SCAN": 1.83}, "its_width_at_0_K_eV": {"HSE06": 0.5, "DD-r²SCAN": 0.51, "HISS": 0.54, "r²SCAN": 0.48}, "absorbed_light_that_frees_the_carrier_eV": {"HSE06": 3.01, "DD-r²SCAN": 3.23, "HISS": 3.43}, "doubts_on_the_cross_section": "In HSE06 the capture releases over three times its relaxation energy, where one vibration gives far too little, and other routes usually take over. An attractive centre often captures much faster through its hydrogen-like states.", "direct_multiphonon_cross_section_at_300_K_cm²": {"HSE06": 1.6e-24, "DD-r²SCAN": "under 1e-24", "HISS": "under 1e-24", "r²SCAN": 1.1e-23}, "in_HSE06": {"coupling_eV_per_u½Å": 0.017, "coupling_taken_at": "H_i–N_i(0)", "Sommerfeld_factor_at_300_K": 9.5, "coefficient_at_300_K_cm³_per_s": 3.1e-17, "cross_section_cm²": {"150 K": 1.8e-24, "450 K": 3.6e-24}, "its_activation_energy_near_300_K_eV": 0.03}}, "hole_capture": {"reaction": "H_i–N_i(0) + h⁺ → H_i–N_i(+1)", "centre": "neutral", "energy_released_eV": {"HSE06": 0.62, "DD-r²SCAN": 0.76, "HISS": 0.8, "r²SCAN": 0.32}, "barrier_on_the_curves_eV": {"HSE06": 0.01, "DD-r²SCAN": 0.04, "HISS": 0.03, "r²SCAN": 0.01}, "Marcus's_barrier_eV": {"HSE06": 0.01, "DD-r²SCAN": 0.03, "HISS": 0.03, "r²SCAN": 0.01}, "emitted_light_eV": {"HSE06": 0.14, "DD-r²SCAN": 0.27, "HISS": 0.25}, "absorbed_light_that_frees_the_carrier_eV": {"HSE06": 1.13, "DD-r²SCAN": 1.28, "HISS": 1.38, "r²SCAN": 0.77}, "direct_multiphonon_cross_section_at_300_K_cm²": {"HSE06": 2.7e-15, "DD-r²SCAN": 1.8e-15, "HISS": 2e-15, "r²SCAN": 2.3e-15}, "its_range_among_the_hybrids_in_decades": 0.2, "in_HSE06": {"coupling_eV_per_u½Å": 0.042, "coupling_taken_at": "H_i–N_i(+1)", "Sommerfeld_factor_at_300_K": 1.0, "coefficient_at_300_K_cm³_per_s": 2.4e-08, "cross_section_cm²": {"150 K": 3.8e-15, "450 K": 2.1e-15}, "its_activation_energy_near_300_K_eV": -0.01}}, "agreement_between_methods": {"the_level_lies": {"in the gap's lower half": "HSE06, DD-r²SCAN, HISS and r²SCAN"}, "the_lower_barrier_on_the_curves_is": {"the hole's": "HSE06, DD-r²SCAN, HISS and r²SCAN"}, "the_electron's_capture_is": {"inverted": "HSE06, DD-r²SCAN, HISS and r²SCAN"}, "the_hole's_capture_is": {"inverted": "HSE06, DD-r²SCAN and HISS", "not inverted": "r²SCAN"}, "range_of_λ_among_the_hybrids_as_percent_of_its_mean": 13}, "atoms_in_HSE06": {"orbital_that_takes_the_carrier": "By Löwdin's projections at x = 0.5 and one k-point, which can make like atoms differ, it has 44% on N1 (mostly p) and 14% on C1 (mostly p), and 3% on the half of the atoms that is furthest from the defect.", "bonds_and_near_distances_that_change_most_Å_from_+1_to_0": ["Si2–N1 1.769 → 1.689", "C1–N1 1.345 → 1.404", "Si1–N1 1.754 → 1.695", "Si4–C1 1.867 → 1.816", "C1–Si3 1.867 → 1.816", "Si1–C6 1.881 → 1.908"], "columns": "atom | place at x = 0, in Å from the defect's middle | move to x = 1, in Å | moments at x = 0 and 1, in μB | Bader charges likewise", "nearest_atoms": ["H1 | -0.85 -0.49 -0.15 | 0.01 0.00 0.03 | 0.01 0.00 | -0.06 -0.08", "N1 | 0.85 0.49 0.15 | 0.04 0.02 -0.03 | 0.40 0.00 | -1.77 -2.00", "C1 | -0.23 -0.13 0.67 | 0.00 0.00 0.03 | 0.15 0.00 | -0.69 -1.00", "Si1 | 2.09 1.21 1.17 | -0.02 -0.01 -0.05 | 0.02 0.00 | 2.94 2.96", "Si2 | 0.49 0.28 -1.57 | 0.01 0.01 0.06 | 0.03 0.00 | 2.94 2.95", "C2 | -2.85 0.19 0.59 | -0.03 0.00 0.00 | 0.03 0.00 | -2.82 -2.85", "C3 | -1.25 -2.56 0.59 | -0.01 -0.02 0.00 | 0.03 0.00 | -2.82 -2.85", "Si3 | -1.43 1.13 1.34 | 0.02 -0.03 -0.02 | 0.06 0.00 | 2.86 2.88", "Si4 | 0.27 -1.80 1.34 | -0.02 0.03 -0.02 | 0.06 0.00 | 2.86 2.88", "Si5 | -2.73 0.21 -1.32 | 0.00 0.00 0.01 | 0.00 0.00 | 2.84 2.83", "Si6 | -1.18 -2.47 -1.32 | 0.00 0.00 0.01 | 0.00 0.00 | 2.84 2.83", "C4 | -1.16 1.10 -1.96 | 0.00 -0.01 0.00 | 0.01 0.00 | -2.83 -2.84", "C5 | 0.37 -1.55 -1.96 | -0.01 0.00 0.00 | 0.01 0.00 | -2.83 -2.84", "C6 | 1.87 1.08 3.03 | 0.00 0.00 -0.02 | 0.00 0.00 | -2.83 -2.83"]}, "curves_in_HSE06": {"columns": "x | Q in u½Å | the cell's energy in eV above its own minimum, of H_i–N_i(+1) | of H_i–N_i(0). Brackets mark a point that the curve leaves out, as one charge's electrons are changing their state there or before it, and a dash one that wasn't obtained.", "points": ["-2.64 | -1.86 | 2.591 | 4.879", "-1.92 | -1.35 | 1.394 | 3.276", "-1.25 | -0.88 | 0.595 | 2.006", "-0.60 | -0.42 | 0.138 | 1.043", "0.00 | 0.00 | 0.000 | 0.420", "0.25 | 0.18 | 0.024 | 0.239", "0.50 | 0.35 | 0.098 | 0.107", "0.75 | 0.53 | 0.221 | 0.027", "1.00 | 0.70 | 0.394 | 0.000", "1.57 | 1.10 | 0.968 | 0.146", "2.15 | 1.51 | (1.499) | 0.610", "2.72 | 1.91 | – | 1.411", "3.31 | 2.33 | – | 2.613"]}, "host_crystal": {"primitive_cell_Å": ["3.0779 0.0000 0.0000", "-1.5390 2.6655 0.0000", "0.0000 0.0000 10.0772"], "supercell_matrix": [[0, 4, 0], [2, -1, -1], [-5, -2, 0]], "nearest_image_Å": 12.3, "means_over_directions_in_r²SCAN": {"optical_permittivity": 6.64, "static_permittivity": 10.0, "mean_longitudinal_optical_phonon_meV": 121}, "masses_of_one_band_and_valley_in_HSE06": {"electron": {"density_of_states": 0.35, "harmonic_mean": 0.34}, "hole": {"density_of_states": 1.6, "harmonic_mean": 0.68}}}, "run_times": ["HSE06 relaxation and search for lower electronic states in our DFT code, 3 runs (162 atoms): 25 to 34 s each on one H100.", "HSE06 in our DFT code: both charges' relaxations, the points of both curves, and the searches for lower electronic states (162 atoms): 188 s on one H100.", "HSE06 relaxation of the perfect supercell, and band edges in the primitive cell, in our DFT code (160 atoms): 14 s on one H200.", "HSE06 electron–phonon couplings with the band edges in our DFT code (162 atoms): 146 s on one H100.", "DD-r²SCAN in our DFT code: both charges' relaxations, the points of both curves, and the searches for lower electronic states (162 atoms): 254 s on one H100.", "DD-r²SCAN relaxation of the perfect supercell, and band edges in the primitive cell, in our DFT code (160 atoms): 15 s on one H200.", "HISS in our DFT code: both charges' relaxations, the points of both curves, and the searches for lower electronic states (162 atoms): 231 s on one H100.", "HISS relaxation of the perfect supercell, and band edges in the primitive cell, in our DFT code (160 atoms): 38 s on one H200.", "r²SCAN in our DFT code: both charges' relaxations, the points of both curves, and the searches for lower electronic states (162 atoms): 623 s on 32 vCPUs (AMD EPYC).", "r²SCAN relaxation of the perfect supercell, and band edges in the primitive cell, in our DFT code (160 atoms): 17 s on 32 vCPUs (AMD EPYC)."]}